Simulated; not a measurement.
{"formula": "TiV2Mo3B4", "space_group": "Amm2", "property": "Bader charges", "method": {"name": "r²SCAN, with Bader's analysis of the density", "program": "our DFT code", "known_error": "In our tests on over 100 crystals, our DFT code's and VASP's mean charges of an element differed by 0.01 e in the median, and by about 0.3 e at most, in perchlorates, where our DFT code's match a calculation with all the electrons."}, "notes": ["Sites are numbered by element in the order of the structure's list, and are given only where an element's atoms differ by 0.05 e or more.", "A Bader charge is not an oxidation state: in a salt it's usually smaller, and in an alloy it also counts how the atoms share the space.", "Our own script averages the atoms' charges, and gives any maximum of the density on a bond between two like atoms of a non-metal or metalloid to those atoms.", "Electrons between the atoms, as in an electride, count as an atom's unless the density has a maximum there."], "values": {"mean_charges_e": {"Ti": 1.38, "V": 0.85, "Mo": 0.48, "B": -1.13}, "charges_of_unlike_sites_e": {"Mo1": 0.52, "Mo2": 0.46, "B1": -1.18, "B2": -1.05, "B3": -1.15}, "mean_basin_volumes_Å3": {"Ti": 8.8, "V": 9.8, "Mo": 13.5, "B": 9.7}}, "structure": {"cell": {"a": 3.127, "b": 8.264, "c": 8.345}, "sites": [["Ti", "2a", 0, 0, 0], ["V", "4e", 0.5, 0.2498, 0.0719], ["Mo", "2a", 0, 0, 0.6419], ["Mo", "4d", 0, 0.1786, 0.3226], ["B", "2b", 0.5, 0, 0.2095], ["B", "2b", 0.5, 0, 0.4323], ["B", "4e", 0.5, 0.111, 0.8228]], "relaxed_in": "r²SCAN", "starting_structure": "a calculated one, made by putting other elements into a structure from the Materials Project or the Crystallography Open Database and relaxing it with the learned potential PET-OMat"}, "ground_state": {"method": "r²SCAN", "program": "our DFT code", "energy_above_hull_meV_per_atom": 2, "magnetic_order": "none"}, "run_times": {"this_property": ["Our DFT code, r²SCAN single point with Bader charges (10 atoms, 800 k-points): 45 s on 4 vCPUs (AMD EPYC)."]}}